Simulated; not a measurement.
{"formula": "MgAg2Zn", "space_group": "P4/mmm", "property": "orbital make-up of the electronic states", "method": {"name": "r²SCAN, with Löwdin's projections of the states", "program": "our DFT code", "known_error": "In our tests on 61 crystals, our DFT code and VASP agreed within 0.05 eV on a centre and 1 point on a share nine times in ten, but another choice of orbitals often changes a share by 10 to 60% of itself, and typically moves a centre by 0.1 eV, or by 0.3 for an early metal's d and 0.7 for a metal's p."}, "notes": ["Our DFT code projects the states on free atoms' orbitals, made orthogonal by Löwdin's method, and our own script averages over energy, so counts and shares are approximate.", "A shell's centre is the mean energy of the middle 80% of its filled states, over all its element's atoms, and its marks are the means around their 10% and 90% points. Its count includes its share of the bonds, so a formally empty shell has one too.", "In our tests against measurement (in arXiv:1505.05245 and arXiv:2007.11150), r²SCAN put the d states of Zn and Cd 1.6 to 3.2 eV too high.", "Energies are from the Fermi level, and states are counted down to −12 eV, or −17 for Zn 3d. A shell may have gaps between its marks, so its centre is a mean and needn't be a level. Weight in a distant band can pull a mark far out, and the centre too.", "Densities of states are of both spins, and are converged to about 5%, except beside narrow peaks and in dips. Those at the Fermi level are averaged over about 0.1 eV, so beside a steep edge they take in its tail."], "caution": "Some of these results are doubtful; see the notes after them.", "structure": {"cell": {"a": 4.314, "c": 3.579}, "sites": [["Mg", "1a", 0, 0, 0], ["Ag", "2e", 0, 0.5, 0.5], ["Zn", "1c", 0.5, 0.5, 0]], "relaxed_in": "r²SCAN", "starting_structure": "a calculated one from the Open Quantum Materials Database"}, "values": {"filled_shells": {"Ag 4d": {"electrons_per_atom": 9.9, "centre_eV": -5.4, "lower_mark_eV": -6.4, "upper_mark_eV": -4.5}, "Zn 3d": {"electrons_per_atom": 10.0, "centre_eV": -7.68, "lower_mark_eV": -7.8, "upper_mark_eV": -7.1}}, "states_at_the_fermi_level_per_eV_per_atom": 0.26, "mean_states_per_eV_per_atom_in_ranges_from_the_fermi_level": {"−1.5 to 0 eV": 0.29, "−0.3 to 0 eV": 0.27, "0 to 0.3 eV": 0.24, "0 to 1.5 eV": 0.24}, "shares_at_the_fermi_level_percent": {"Ag 4d": 6, "the rest": 94}, "states_at_the_fermi_level_per_eV_per_atom_of_its_element": {"Ag 4d": 0.03, "Zn 3d": 0.004}}, "ground_state": {"method": "r²SCAN", "program": "our DFT code", "energy_above_hull_meV_per_atom": 21, "magnetic_order": "none"}, "notes_on_the_results": {"notes": ["Within 1.5 eV of the Fermi level the density of states, per eV and atom and averaged over about 0.1 eV, is highest (0.31) at −1.40 eV. Within 1.5 eV of the Fermi level it is lowest (0.22) at +0.75 eV.", "The rest of the states lies in shells that aren't named, such as most elements' outer s, or in no orbital, as between the atoms. At the Fermi level it is so large that the named shells are a poor description. Most metals' empty p shells aren't projected on, so their neighbours' counts and shares take in part of that weight.", "The remaining notes are on the crystal's structure and ground state.", "Another structure of this formula, a measured one (COD 1509668) in space group Fm-3m, lies 17 meV per atom below the crystal."]}, "run_times": {"this_property": ["Our DFT code, r²SCAN single point with density of states (4 atoms, 640 k-points, 4,050-point k-mesh for the density of states): 33 s on 4 vCPUs (Intel Xeon)."]}}